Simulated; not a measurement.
{"formula": "YCoRhSi2", "space_group": "I-4m2", "property": "Bader charges", "method": {"name": "r²SCAN, with Bader's analysis of the density", "program": "our DFT code", "known_error": "In our tests on over 100 crystals, our DFT code's and VASP's mean charges of an element differed by 0.01 e in the median, and by about 0.3 e at most, in perchlorates, where our DFT code's match a calculation with all the electrons."}, "notes": ["A Bader charge is not an oxidation state: in a salt it's usually smaller, and in an alloy it also counts how the atoms share the space.", "Our own script averages the atoms' charges, and gives any maximum of the density on a bond between two like atoms of a non-metal or metalloid to those atoms.", "Electrons between the atoms, as in an electride, count as an atom's unless the density has a maximum there.", "The remaining notes are on the crystal's structure and ground state.", "r²SCAN puts the magnetic metals Cr, Fe and Co too low in energy beside many of their compounds, so one that has been made can seem unstable, most of all where that element is among its competing phases."], "values": {"mean_charges_e": {"Y": 1.75, "Co": -0.41, "Rh": -1.41, "Si": 0.04}, "mean_basin_volumes_Å3": {"Y": 14.4, "Co": 13.7, "Rh": 19.5, "Si": 14.7}}, "structure": {"cell": {"a": 3.947, "c": 9.887}, "sites": [["Y", "2a", 0, 0, 0], ["Co", "2c", 0, 0.5, 0.25], ["Rh", "2d", 0, 0.5, 0.75], ["Si", "4e", 0, 0, 0.3749]], "relaxed_in": "r²SCAN", "starting_structure": "a calculated one from the Open Quantum Materials Database"}, "ground_state": {"method": "r²SCAN", "program": "our DFT code", "energy_above_hull_meV_per_atom": 21, "magnetic_order": "none"}, "run_times": {"this_property": ["Our DFT code, r²SCAN single point with Bader charges (5 atoms, 1,176 k-points): 21 s on 4 vCPUs (AMD EPYC)."]}}